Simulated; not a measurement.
{"formula": "EuPaO4", "space_group": "R-3m", "property": "relaxed structure and formation energy", "method": {"name": "r²SCAN", "program": "dft", "known_error": "On compounds of Pa to Cm in our tests, with or without rVV10, it missed over 50 measured formation enthalpies by 0.07 to 0.08 eV per atom and 147 volumes by 2.2% on average. Its competing phases and elements may have used any of our builds. Put on one zero, their energies agreed within 0.13 meV per atom in nine of ten, but about one magnetic run in fifty ended in another state."}, "notes": ["A learned potential took the relaxation's first steps, and DFT finished it. No distortion of lower symmetry was looked for, except any that an order of spins or orbitals brings, so the crystal may be unstable against one.", "The values with spin–orbit coupling rest on a further run, with no atom moved and the spins started along c. All the others leave it out. With Pa to Cm we haven't tested the coupling's effect on the formation energy against measurement, and it can differ much between functionals and between programs.", "The hull is built from a list of measured and predicted phases of these elements, in the same method. Most of those were relaxed by a learned potential and then loosely by DFT, which in a few left the potential's cell as it was.", "In our tests the cohesive energies of Th to Cm missed by up to 1 eV per atom.", "A label such as O1 counts that element's sites, in the structure's order.", "Few compounds of Pa have been made, so a missing competing phase is likelier than usual.", "r²SCAN puts Eu's filled 4f levels too high, which narrows the gap of a compound of divalent Eu or closes it, and its volume can be 5% too small. It also binds trivalent Eu too weakly, by about 0.6 eV for each Eu atom beyond its usual error, in our test against measurement.", "Protactinium has no stable isotope, so this crystal is radioactive.", "Beside the open 4f shell of trivalent Ce, Eu or Yb, the gap in r²SCAN usually opens at the 4f levels, and was 4 to 8 times too narrow in our tests on five oxides.", "With spin–orbit coupling a gap in r²SCAN is usually too narrow, so it needn't be nearer the real one than the gap without.", "r²SCAN can choose the wrong magnetic order, or give one to a crystal that really has none."], "caution": "Some of these results are doubtful; see the notes after them.", "values": {"formation_energy_eV_per_atom": -3.749, "energy_above_hull_meV_per_atom": 0, "cohesive_energy_eV_per_atom": 7.07, "band_gap_eV": 0.69, "gap_is_direct": false, "least_direct_gap_eV": 0.71, "density_g_per_cm3": 9.27, "volume_Å3_per_atom": 13.35, "magnetic_order": "ferromagnetic", "kind_of_order_is_decided_in_this_method": false, "net_moment_μB_per_formula_unit": 6.0, "formation_energy_with_spin_orbit_eV_per_atom": -3.775, "band_gap_with_spin_orbit_eV": 0.58, "dimensions_of_bonding": 3, "is_polar": false, "nearest_neighbours_Å": {"Pa–O": 2.17, "Eu–O": 2.42}, "neighbours": {"Eu": "8 O (6 at 2.42 and 2 at 2.43 Å) [EuO₈ cube]", "Pa": "8 O (2 at 2.17 and 6 at 2.33 Å) [PaO₈ cube]", "O1": "3 Pa at 2.33 Å and 1 Eu at 2.43 Å", "O2": "1 Pa at 2.17 Å and 3 Eu at 2.42 Å"}, "shortest_distances_of_other_pairs_Å": {"Eu–Pa": 3.8, "Eu–Eu": 3.88, "Pa–Pa": 3.88}, "lowest_mixture_of_other_formulas": [{"formula": "Eu2Pa3O10", "space_group": "C2/m", "share_of_atoms": 0.781, "formation_energy_eV_per_atom": -3.858, "structure_is_by_analogy": true}, {"formula": "Eu6PaO12", "space_group": "R-3", "share_of_atoms": 0.198, "formation_energy_eV_per_atom": -3.257, "structure_is_by_analogy": true}, {"formula": "O2", "space_group": "C2/m", "share_of_atoms": 0.021, "formation_energy_eV_per_atom": -0.028, "structure_is_from": "the Materials Project"}], "energy_above_that_mixture_meV_per_atom": -89}, "structure": {"cell": {"a": 3.881, "c": 18.42}, "sites": [["Eu", "3a", 0, 0, 0], ["Pa", "3b", 0, 0, 0.5], ["O", "6c", 0, 0, 0.1319], ["O", "6c", 0, 0, 0.3824]], "relaxed_in": "r²SCAN", "before_relaxation": {"source": "a calculated one from the Alexandria database", "space_group": "R-3m", "cell": {"a": 3.905, "c": 18.645}, "sites": [["Eu", "3a", 0, 0, 0], ["Pa", "3b", 0, 0, 0.5], ["O", "6c", 0, 0, 0.1328], ["O", "6c", 0, 0, 0.3831]]}}, "notes_on_the_results": {"notes": ["The lowest orders that were compared lie within 1 meV per magnetic atom of each other, so in this method the crystal would order only below about 10 K, if at all, unless other pairs of spins couple more strongly.", "Through its 8 O, Eu shares edges with 6 Eu and 6 Pa. Through its 8 O, Pa shares edges with 6 Eu and 6 Pa.", "The formation energy is relative to distorted bcc Eu (antiferromagnetic in r²SCAN), tetragonal Pa and O₂ molecules.", "Another structure of this formula, one from the Materials Project in space group I4_1/amd, lies 7 meV per atom above the crystal.", "The relaxed crystal is itself among the listed phases, one from Alexandria.", "Its Eu has a moment of about 6 μB, which marks it as trivalent, or nearly so. The real trivalent ion has no moment in its ground state, since its orbital moment, which is left out here, cancels its spin. r²SCAN also puts its one empty majority-spin 4f level at or just above the Fermi level, which closes any real gap or makes it far too narrow.", "The magnetic order is undecided, since the lowest states are too close to rank with confidence.", "The gap depends on the order: in r²SCAN and on the same k-points, another state, with opposed spins and no net moment, has a gap that is 0.20 eV wider.", "The band gap is indirect, from Γ to the zone-boundary point k = (0, 0, 1.5). Both edges of the gap belong to the majority spin. The least direct gap within one spin lies at the zone-boundary point k = (0, 0, 1.5). Here k is in the reciprocal axes of the conventional cell.", "Spin–orbit coupling changes the gap by at most a third, and on average narrows the direct gaps by under a third of the least one, so the bands are taken not to be inverted by it."]}, "run_times": {"relaxation_and_ground_state": ["The learned potential PET-OMat, first guess at the structure, which DFT may not use (6 atoms): 7 s on 4 vCPUs (Intel Xeon).", "r²SCAN single point, 7 runs (spin-polarised): from 7 s (6 atoms, 108 k-points) to 26 s (12 atoms, 128 k-points, light settings) on 4 vCPUs, summing to 1.8 min.", "r²SCAN single point, 4 runs (spin-polarised): from 12 s (24 atoms, 64 k-points, light settings) to 21 s (24 atoms, 128 k-points) on 16 vCPUs, summing to 65 s.", "r²SCAN relaxation (6 atoms, 256 k-points, spin-polarised, 5 steps): 33 s on 4 vCPUs (Intel Xeon).", "r²SCAN single point with band energies, 3 runs (6 atoms, spin-polarised): from 6 s (196 k-points, bands at 13 k-points) to 11 s (512 k-points, bands at 154 k-points) on 4 vCPUs (AMD EPYC), summing to 25 s.", "r²SCAN+SOC single point with band energies (6 atoms, 196 k-points, bands at 13 k-points): 11 s on 4 vCPUs (AMD EPYC).", "r²SCAN+SOC single point with band energies (6 atoms, 196 k-points, with a search for the band edges over many further k-points): 6 s on 16 vCPUs (AMD EPYC).", "Together these used 31 vCPU-minutes."]}}